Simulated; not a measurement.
{"formula": "FeMoO4", "space_group": "C2", "property": "magnetic ordering temperature, exchange couplings and magnons", "method": {"name": "r²SCAN+U (U = 2.5 eV on Fe and 2.7 eV on Mo) fit to collinear orders' energies, with a classical Monte Carlo", "program": "The DFT code and UppASD 6.0.2", "known_error": "On oxides and fluorides with a U it was mostly too low, and came within a quarter of the measured ordering temperature for 7 of 9 in our first test but only 1 of 11 in a second, where it gave 0.1 to 2 times the measured one, and it was far too high for a ferromagnetic iodide."}, "notes": ["These values belong to the calculated collinear order, which may well not be the real one, and another order would have others.", "The couplings are from the energies of collinear orders, with the relaxed crystal held. 15 runs were made, in cells of up to 24 atoms. The k-meshes have 36 to 72 points.", "The Curie–Weiss temperature is much rougher than an ordering temperature, and can have the wrong sign where couplings compete.", "A coupling's neighbours are the number of such pairs that an atom of its first site has, on average.", "With the same couplings, quantum spins S would have mean-field and Curie–Weiss temperatures (S + 1)/S times as large as these classical ones.", "With a U the couplings and magnons may still be too strong. Classical spins order too low, which can hide that in the temperature.", "The remaining notes are on the crystal's structure and ground state.", "In our tests on oxides, the gap in r²SCAN with a U missed measured ones by 0.5 eV on average, and was about as often too wide as too narrow.", "r²SCAN+U can choose the wrong magnetic order, or give one to a crystal that really has none."], "caution": "Some of these results are doubtful; see the notes after them.", "structure": {"cell": {"a": 12.625, "b": 3.883, "c": 6.724, "beta": 107.64}, "sites": [["Fe", "4c", 0.199, 0, 0.308], ["Mo", "4c", 0.1024, 0.042, 0.7213], ["O", "4c", 0.0482, 0.987, 0.3642], ["O", "4c", 0.1132, 0.497, 0.6931], ["O", "4c", 0.1396, -0.0062, 0.9893], ["O", "4c", 0.2437, 0.9894, 0.6556]], "relaxed_in": "r²SCAN+U (U = 2.5 eV on Fe and 2.7 eV on Mo)", "starting_structure": "a calculated one from the Open Quantum Materials Database"}, "values": {"neel_temperature_K": 16, "mean_field_temperature_K": 64, "curie_weiss_temperature_K": -36, "model_keeps_the_order": null, "magnon_bandwidth_meV": null, "mean_spins_with_what_they_induce_μB": {"Fe": 4.0}, "chief_couplings": [{"pair": "Fe–Fe", "distance_Å": 3.18, "neighbours": 2, "spins": "half opposed", "J_meV": 2.48}, {"pair": "Fe–Fe", "distance_Å": 3.88, "neighbours": 2, "spins": "opposed", "J_meV": -7.66}, {"pair": "Fe–Fe", "distance_Å": 5.08, "neighbours": 2, "spins": "half opposed", "J_meV": 0.47}, {"pair": "Fe–Fe", "distance_Å": 5.46, "neighbours": 1, "spins": "parallel", "J_meV": 0.74}, {"pair": "Fe–Fe", "distance_Å": 6.31, "neighbours": 1, "spins": "opposed", "J_meV": -0.36}, {"pair": "Fe–Fe", "distance_Å": 6.6, "neighbours": 2, "spins": "half opposed", "J_meV": -0.09}]}, "measured": ["Measured on FeMoO4 (high-pressure modification (triclinically distorted NiWO4 type), P-1): Néel temperature 45 K (magnetic susceptibility and Mössbauer).", "Measured on FeMoO4 (II): Néel temperature 45 K."], "ground_state": {"method": "r²SCAN+U", "program": "dft", "energy_above_hull_meV_per_atom": 43, "magnetic_order": "antiferromagnetic"}, "notes_on_the_results": {"notes": ["They are fitted to E = −Σ J e·e over pairs of unit vectors, so a positive J favours parallel spins. There are 7 couplings, out to 6.6 Å, which take in those of longer bonds. Of the couplings, 1 is too small to tell from none, and taken as none. The fit has no separate term for one bond within that reach, at 6.34 Å, so its coupling is either missing or taken in by others. The fit misses the energies by 0.04 meV per spin, where those energies span 19 meV per spin.", "All of one atom's couplings add up to: Fe +16.4 meV. In such a sum each counts as positive where it favours this order. In the model, parallel spins lie 13 meV per spin above this order, with the structure held.", "Cooled in UppASD, the model ends in a spiral or canted state, 0.07 meV per spin below this order. That gain is 0.8% of the cooled state's energy. In that state the Fe–Fe pairs at 3.18 Å that are opposed in this order have a mean cosine of −0.16, and the Fe–Fe pairs at 3.18 Å that are parallel in this order have a mean cosine of +0.30. The gain is under twice what the fit misses its own energies by, so it doesn't show which state is really lower.", "In a classical Monte Carlo (UppASD) the cooled state orders at 16 K, against 64 K in mean field. That state isn't the collinear order that was calculated, but is nearly level with it and has no net moment either, so its temperatures are taken for the crystal's. In one direction its order has next to no stiffness, since its layers or chains are hardly coupled or since couplings cancel, and a lone layer or chain of such spins never quite orders. So the Monte Carlo's figure is only an estimate: the temperature at which the order spreads across the finite sample that was simulated, or across one of its layers. Whether and where the real crystal orders would depend on its anisotropy and on quantum fluctuations, which are left out.", "The remaining notes are on the crystal's structure and ground state.", "Another structure of this formula, one built by analogy with a form of MnMoO₄, in space group P2/c, lies 35 meV per atom below the crystal.", "Another structure of this formula, one from the Materials Project in space group P-1, lies 24 meV per atom below the crystal."]}, "run_times": {"this_property": ["r²SCAN+U single point, 13 runs (24 atoms, 36 k-points, spin-polarised): 15 to 60 s each on 16 vCPUs, summing to 8.2 min.", "r²SCAN+U single point, 2 runs (12 atoms, 72 k-points, spin-polarised): 47 to 50 s each on 4 vCPUs (Intel Xeon).", "UppASD, classical Heisenberg Monte Carlo temperature scan with the model's ground state (4 spins and 20 couplings per cell, supercells of some thousands of spins): 33 s on 16 vCPUs (AMD EPYC).", "Together these used 2.4 vCPU-hours."]}}